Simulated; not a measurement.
{"formula": "Sr2AgZn5", "space_group": "Cmcm", "property": "electric field gradients and quadrupole couplings", "method": {"name": "r²SCAN", "program": "dft", "known_error": "In our tests on 74 crystals, 83 quadrupole couplings of various elements lay typically 10% from the measured ones, and within 25% four times in five, though small ones can be far off."}, "notes": ["The gradients are for atoms at rest. Vzz is the tensor's principal value of largest size. A coupling is the size of eQVzz/h, for the isotope's tabulated quadrupole moment Q (Stone, IAEA, INDC(NDS)-0833, 2021). A site's number counts its element's sites in the structure's order."], "caution": "Some of these results are doubtful; see the notes after them.", "values": {"sites": {"Sr1": {"Vzz_1e21_V_per_m2": 2.92, "asymmetry": 0.96, "isotope": "87Sr", "quadrupole_coupling_size_MHz": 21.5, "highest_NQR_line_MHz": 3.3}, "Sr2": {"Vzz_1e21_V_per_m2": -3.05, "asymmetry": 0.44, "isotope": "87Sr", "quadrupole_coupling_size_MHz": 22.5, "highest_NQR_line_MHz": 3.69}, "Ag": {"Vzz_1e21_V_per_m2": 12.3, "asymmetry": 0.76}, "Zn1": {"Vzz_1e21_V_per_m2": 1.87, "asymmetry": 0.96, "Vzz_axis": "along a", "isotope": "67Zn", "quadrupole_coupling_size_MHz": 5.53, "highest_NQR_line_MHz": 1.47}, "Zn2": {"Vzz_1e21_V_per_m2": 4.17, "asymmetry": 0.14, "Vzz_axis": "at 79° to its shortest bond (to Zn)", "isotope": "67Zn", "quadrupole_coupling_size_MHz": 12.3, "highest_NQR_line_MHz": 3.68}, "Zn3": {"Vzz_1e21_V_per_m2": 3.21, "asymmetry": 0.69, "Vzz_axis": "at 83° to its shortest bond (to Zn)", "isotope": "67Zn", "quadrupole_coupling_size_MHz": 9.47, "highest_NQR_line_MHz": 2.64}}}, "structure": {"cell": {"a": 4.486, "b": 16.92, "c": 9.219}, "sites": [["Sr", "4a", 0, 0, 0], ["Sr", "4c", 0, 0.2017, 0.25], ["Ag", "4c", 0, 0.5584, 0.25], ["Zn", "4c", 0, 0.3993, 0.25], ["Zn", "8f", 0, 0.1818, 0.613], ["Zn", "8f", 0, 0.343, 0.5123]], "relaxed_in": "r²SCAN", "starting_structure": "a calculated one from the Alexandria database"}, "ground_state": {"method": "r²SCAN", "program": "dft", "energy_above_hull_meV_per_atom": 36, "magnetic_order": "none"}, "notes_on_the_results": {"notes": ["At Sr1, Sr2 and Ag, a coarser mesh of k-points may change the gradient by up to a quarter, or by 0.04 × 10²¹ V/m² where it is small.", "Where the asymmetry is near 1, Vzz's sign and axis say little."]}, "run_times": {"this_property": ["r²SCAN single point with electric field gradients, 2 runs (16 atoms): 25 s (270 k-points) and 39 s (600 k-points) on 16 vCPUs (AMD EPYC)."]}}